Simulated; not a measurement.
{"material": "amorphous Hf₇₃Ba₂₇ oxynitride with 49% N", "nominal_atomic_percent": {"Ba": 11.3, "Hf": 30.55, "N": 28.49, "O": 29.66}, "how_its_cells_were_made": "The learned potential PET-MAD-S 1.6 cooled 6 melts of about 98 atoms (starting temperature 4500 K) at 99 to 300 K/ps, with its pressure corrected to DFT's, to 45% of their starting temperature, and then to 300 K in a few ps. VASP, in r²SCAN+rVV10 without spin, then relaxed each glass's atoms and volume at 0 K. Springs kept the hot anions from pairing. So fast a quench leaves more disorder than a real glass has, and the composition may really crystallise or unmix.", "cell": "Number 4 of 6. One cell's values scatter about the glass's.", "atoms_in_the_cell": {"Ba": 11, "Hf": 30, "N": 28, "O": 29}, "structure": {"method": "A learned potential's quench, last relaxed in r²SCAN+rVV10 by our DFT code.", "cubic_cell_side_angstrom": 11.573, "positions_angstrom": {"Ba": [[6.65, 7.84, 9.98], [3.95, 3.16, 6.07], [5.14, 1.71, 9.51], [9.1, 0.8, 4.69], [2.6, 5.79, 3.35], [0.69, 0.2, 9.26], [8.75, 2.76, 7.74], [11.16, 0.02, 1.21], [2.93, 6.21, 10.54], [6.57, 5.66, 4.56], [2.38, 3.04, 0.82]], "Hf": [[5.28, 0.1, 4.34], [10.78, 9.09, 3.64], [8.43, 7.96, 1.57], [7.84, 10.88, 10.56], [8.05, 8.83, 4.81], [4.22, 9.88, 9.39], [3.88, 7.48, 7.13], [11.32, 3.17, 3.5], [5.62, 2.51, 2.12], [3.29, 11.11, 6.63], [5.27, 8.54, 2.0], [9.2, 7.12, 7.54], [2.2, 1.04, 3.76], [9.1, 5.49, 10.35], [7.42, 11.04, 1.97], [3.93, 11.43, 1.13], [10.63, 6.21, 4.71], [6.42, 10.54, 7.15], [6.12, 5.02, 8.38], [11.12, 6.28, 1.5], [8.76, 2.66, 0.65], [11.3, 3.49, 10.24], [1.87, 8.82, 1.1], [0.7, 7.96, 6.84], [9.6, 10.38, 7.47], [6.13, 5.25, 0.64], [0.8, 5.07, 7.91], [0.29, 2.16, 6.37], [10.62, 8.81, 10.14], [2.33, 9.08, 4.25]], "N": [[2.02, 6.71, 7.83], [2.2, 0.57, 1.81], [3.33, 10.9, 4.48], [10.85, 8.76, 8.05], [8.94, 10.04, 2.91], [10.42, 3.22, 5.3], [1.41, 6.86, 1.06], [4.69, 1.64, 0.56], [5.14, 0.53, 6.36], [9.85, 7.35, 3.04], [5.18, 5.94, 6.88], [0.43, 7.8, 4.77], [6.08, 10.7, 9.42], [9.66, 10.53, 9.74], [7.18, 3.59, 1.38], [6.83, 7.88, 3.2], [8.09, 0.72, 0.41], [7.89, 6.29, 0.37], [7.98, 8.94, 7.08], [3.36, 8.45, 2.57], [9.11, 3.35, 10.31], [0.86, 9.63, 2.66], [7.4, 9.5, 0.45], [10.96, 6.2, 6.8], [11.55, 5.17, 3.2], [8.04, 5.54, 8.42], [4.57, 9.51, 7.31], [5.4, 10.63, 2.33]], "O": [[4.18, 7.87, 9.27], [8.05, 0.19, 7.47], [10.21, 7.91, 0.45], [6.87, 1.15, 3.22], [10.66, 4.72, 0.35], [0.35, 1.88, 11.17], [1.63, 4.18, 9.76], [5.46, 4.88, 10.34], [10.92, 5.45, 9.42], [0.24, 1.11, 4.23], [11.36, 2.83, 8.28], [3.58, 9.85, 11.46], [4.77, 4.42, 2.13], [0.74, 9.58, 11.01], [9.14, 7.49, 9.62], [8.64, 6.83, 5.47], [9.86, 9.83, 5.39], [10.06, 2.3, 2.19], [6.09, 3.22, 7.72], [2.15, 1.24, 6.22], [1.86, 9.61, 6.42], [3.3, 7.54, 5.21], [1.83, 3.05, 3.42], [5.13, 7.06, 0.62], [1.53, 3.85, 6.51], [10.78, 0.48, 7.02], [4.33, 1.86, 3.73], [6.79, 10.38, 5.01], [3.17, 11.48, 8.77]]}}, "density": {"method": "The volume that VASP's r²SCAN+rVV10 gave after the learned potential's quench.", "known_error": "It was 4% from the measured density (root mean square) in 45 oxide glasses and dense films.", "g_per_cm3": 8.27}, "thermal_conductivity": {"method": "Calculated by the harmonic theory of Allen and Feldman, in r²SCAN+rVV10 without spin, by our plane-wave PAW DFT code. That relaxed the cell's atoms again at its volume, to 0.003 eV/Å, and found its force constants by perturbation theory, at 500 eV and Γ. They were interpolated to 4×4×4 wavevectors, with the long-ranged forces of the Born charges. A mode's diffusivity sums its couplings to the others by the heat flux, and we gave that sum's delta function a Gaussian's standard deviation of 0.95 meV, which is four spacings of the lower half of the modes. The modes have Bose–Einstein statistics, and the structure is frozen at every temperature. Anharmonicity, the long free paths of sound waves, any electrons' heat and a film's interfaces are left out.", "known_error": "It usually reads low, and it failed its check on films. For about 55 bulk oxide glasses at room temperature, it gave a median 0.8 of the measured value, and 0.65 to 1.1 for eight in ten. About a quarter of those were measured as diffusivities, which we multiplied by our own heat capacities. For 19 oxide and nitride films the median was 0.8 too, but that range was 0.5 to 1.6, and it predicted the changes between one laboratory's films no better than assuming none. In–Zn and In–Ga–Zn oxides read 0.45 to 0.75, and no oxide of Hf or Zr could be checked. Other temperatures are nearly unchecked, and the cold values can be much lower still, as Si₃N₄'s was at 100 K.", "at_300_k_w_per_m_k": 0.612, "along_x_y_and_z_at_300_k_w_per_m_k": [0.613, 0.576, 0.646], "by_temperature_w_per_m_k": {"100 K": 0.352, "150 K": 0.447, "200 K": 0.519, "250 K": 0.573, "300 K": 0.612, "400 K": 0.661, "500 K": 0.688, "600 K": 0.705}}, "dielectric_response": {"method": "Perturbation theory in r²SCAN+rVV10 by our DFT code, on a shifted 2×2×2 mesh, with the ions' part from the harmonic modes at Γ. One soft mode can dominate that part in a cell.", "known_error": "These weren't themselves checked against measurements. In 356 oxide cells both constants were a median 2% above those of a method in VASP, whose static constant erred by about 25% against measured oxides. That one was 1.6 to 1.8 times too high for five of nine films with much La or Zr, and only 0.4 to 0.6 of the four highest measured constants, those of Nb₂O₅, SrTa₂O₆, LaLuO₃ and a bismuth borate.", "electronic_dielectric_constant": 5.1, "static_dielectric_constant": 21.2, "mean_born_charges_e": {"Ba": 2.8, "Hf": 4.41, "N": -3.1, "O": -2.63}}, "notes_on_the_results": {"remarks": ["1 of the 6 melts showed Bragg peaks at first, and ended amorphous only when cooled again, faster."]}, "run_times": ["r²SCAN+rVV10 relaxation, perturbation theory with a field and Allen–Feldman sums in our DFT code (98 atoms): 1,347 s on 16 vCPUs (Intel Xeon)."]}